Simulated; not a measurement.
{"formula": "Ba2Ti3O8", "space_group": "C2/m", "property": "electronic permittivity and Born charges", "method": {"name": "HSE06 perturbation theory, with the ions held, on the structure from r²SCAN", "program": "dft", "known_error": "In our tests of HSE06 on 19 crystals without moments, the electronic permittivity was typically 2% from the measured one, and at worst 35% too low."}, "notes": ["The indices and the reflectance, at normal incidence, hold well below the gap and above the vibrations, and the polarisability is by Clausius and Mossotti's relation. A single permittivity is a mean over directions, and the single index and the reflectance follow from the mean electronic permittivity. The principal indices are listed lowest first, and the birefringence is their spread.", "Tensors have x along a and y in the plane of a and b, and a Born tensor is that of the atom at its site's listed position, with a row for each direction of the field. An element's sites are numbered in the structure's order.", "The remaining notes are on the crystal's structure and ground state.", "In a wide-gap oxide of Ti, V, Nb, Ta, Mo or W, the gap in r²SCAN is typically 0 to 15% below the measured edge of absorption, by our tests."], "caution": "Some of these results are doubtful; see the notes after them.", "values": {"electronic_permittivity": 4.13, "refractive_index": 2.03, "principal_refractive_indices": [1.906, 2.092, 2.095], "birefringence": 0.189, "reflectance_below_the_gap": 0.116, "electronic_polarisability_Å3_per_formula_unit": 22.9, "electronic_permittivity_tensor": [[3.65, 0, -0.1], [0, 4.38, 0], [-0.1, 0, 4.37]], "born_charges_e": [{"site": "Ba", "mean": 2.91, "tensor": [[3.69, 0, 0.53], [0, 2.36, 0], [0.7, 0, 2.7]]}, {"site": "Ti1", "mean": 5.37, "tensor": [[4.23, 0, -1.82], [0, 5.15, 0], [-2.83, 0, 6.72]]}, {"site": "Ti2", "mean": 4.81, "tensor": [[2.66, 0, -0.17], [0, 6.41, 0], [0.1, 0, 5.36]]}, {"site": "O1", "mean": -2.61, "tensor": [[-1.87, 0, 0], [0, -2.69, 0], [0.02, 0, -3.26]]}, {"site": "O2", "mean": -2.49, "tensor": [[-2.33, 0, 0.43], [0, -3.84, 0], [0.43, 0, -1.29]]}, {"site": "O3", "mean": -2.65, "tensor": [[-2.13, -0.74, 0.06], [-0.8, -2.4, 0.63], [0.08, 0.53, -3.43]]}]}, "structure": {"cell": {"a": 12.451, "b": 6.184, "c": 5.179, "beta": 109.71}, "sites": [["Ba", "4i", 0.2776, 0, 0.8266], ["Ti", "2a", 0, 0, 0], ["Ti", "4h", 0, 0.264, 0.5], ["O", "4i", 0.09, 0, 0.3957], ["O", "4i", 0.4026, 0, 0.5192], ["O", "8j", 0.0881, 0.2157, 0.8802]], "relaxed_in": "r²SCAN", "starting_structure": "a calculated one from the Alexandria database"}, "ground_state": {"method": "r²SCAN", "program": "dft", "energy_above_hull_meV_per_atom": 77, "magnetic_order": "none"}, "notes_on_the_results": {"notes": ["The structure's stability wasn't tested in HSE06. In r²SCAN a vibration at Γ is imaginary, at 75i cm⁻¹."]}, "run_times": {"this_property": ["HSE06 single point (13 atoms, 16 k-points): 11 s on 16 vCPUs (AMD EPYC).", "HSE06 DFPT permittivity and Born charges with their ground state, 2 runs (13 atoms): 5.3 min (16 k-points) and 12 min (48 k-points) on 16 vCPUs (AMD EPYC).", "Together these used 4.7 vCPU-hours."]}}